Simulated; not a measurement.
{"material": "amorphous SiO₂/largely crystalline HfO₂ with an oxide layer of 75% Tb and 25% Mg", "family": "dipole layers between amorphous silica and largely crystalline hafnia", "design": {"dopant": "Tb", "codopant": "Mg", "share": 25}, "added_cations_1e14_per_cm2": {"Mg": 1.81, "Tb": 5.44}, "method": "Learned potentials made this structure. NEP89 quenched the two films, and PET-MAD relaxed them, and then, with every mass set to 25 u, melted the middle of the stack at 5000 K, held it at 3200 K for 4.5 ps, cooled it to 1400 K in 9 ps and then to 100 K, and relaxed it. r²SCAN in our DFT code at 500 eV (PAW, Γ point, dipole correction) then relaxed it for up to 12 steps, towards 0.12 eV/Å. Atoms tagged 0 stayed where the potentials put them, and those tagged 2 moved as one body. The undoped stacks' and crystalline oxides' values were calculated beforehand in our DFT code, with the same PAW files. A threshold shift is the vacuum step of a blank, which is the same stack with a layer of HfO₂, less this stack's. The learned potential is poor for open 4f shells, so it melted Y in place of Tb, and only the DFT relaxation tells the two apart. There Tb is trivalent, with its 4f electrons held in the core, so their levels are left out of the gap.", "check_against_measurements": "This method missed its check: for six elements, differences between mean shifts were 0.32 V off, where 0.25 was allowed and predicting no change gives 0.44. That supports a large change's direction, and not its size. The other quantities are unchecked. No measured shift was compared for Tb.", "limits": "There is no silicon channel, gate metal or fixed charge, and the layer was put at the interface by hand. The potentials have no explicit long-range electrostatics. PET-MAD's energies favour large dipoles more than r²SCAN's do, so it probably exaggerates differences between layers. The slab's free faces can set its gap. The melt's height is fixed by an assumed volume for each oxide, which the added thickness mostly repeats.", "note": "This is one small glass. Its step scatters from glass to glass by 0.6 to 1.2 V, depending on the layer, so only the mean of many is a prediction. A state's shares are as our DFT code divides it among the atoms, and another division would give other shares.", "caution": "Some of these results are doubtful; see the notes after them.", "zero_of_the_shifts": "The blank only adds HfO₂ to HfO₂, which should shift nothing, yet its vacuum step lies 0.26 ± 0.05 V from that of the stack with no layer, for an unknown cause. So the zero of these shifts is unsure by about that much, and those from the blank were mostly more negative than the measured ones.", "threshold_shift_of_all_cells_V": {"mean": -0.389, "standard_error": 0.071, "cells": 128, "mean_from_the_stack_with_no_layer": -0.124}, "r2SCAN": {"vacuum_step_hafnia_less_silica_eV": -1.195, "slab_gap_eV": 4.439, "highest_filled_state_shares": {"O": 0.94, "Si": 0.0, "Hf": 0.05, "Mg": 0.0, "Tb": 0.0}, "lowest_empty_state_shares": {"O": 0.39, "Si": 0.0, "Hf": 0.6, "Mg": 0.0, "Tb": 0.0}, "threshold_shift_V": -0.17, "largest_force_left_eV_per_angstrom": 0.04, "dopants": {"Mg": {"effective_coordination_number": 4.78, "oxygen_bond_angstrom": 2.075, "share_of_its_oxygens_on_Si": 0.2, "share_of_its_oxygens_on_Hf": 0.8}, "Tb": {"effective_coordination_number": 4.41, "oxygen_bond_angstrom": 2.222, "share_of_its_oxygens_on_Si": 0.7, "share_of_its_oxygens_on_Hf": 0.35}}, "Si_O_Si_bridges": 37, "oxygens_on_one_Si": 22, "O_O_bonds": 0}, "structure_from_the_learned_potentials": {"cell_angstrom": [10.5, 10.5, 29.0], "elements": "O O O O O Si Si O Si Si Si Si O O O O O O Si O O O Si O Si Si O Si Si O O O O O O Si O O O O Si O O O O Si Si Si O O O Si Si Si O O O O O O O Si O O O Si O O Si Si O O Hf O O O Hf Hf O O O O Hf O O Hf O O Hf O Hf O O O Hf O O O O O Hf Hf O O O O O O O Hf O O O O O O O Hf Hf Hf Hf O O O O O Hf O O Hf Hf O O Hf Hf O O Hf Hf O Hf Hf O O Mg O O O O Tb O Tb O O O O Tb Tb Tb Tb O O Mg", "tags": "0001110111010010110000111011001110100011000101001010110000100111100011111221121121211121112222111222211222222112111211222111222222121121121112211111111111111111111", "positions_angstrom": [[0.65, 7.372, 8.628], [7.923, 1.244, 8.856], [8.606, 9.774, 5.843], [2.774, 0.104, 11.127], [0.558, 8.947, 10.654], [7.563, 7.006, 10.038], [7.054, 9.508, 6.286], [6.179, 7.627, 10.546], [8.07, 2.844, 9.2], [9.313, 5.736, 12.254], [3.577, 5.791, 7.218], [5.893, 0.66, 12.871], [9.646, 9.429, 8.151], [1.666, 3.479, 5.291], [0.093, 6.757, 12.074], [0.365, 2.667, 7.39], [1.205, 4.783, 10.297], [3.243, 2.385, 9.723], [6.63, 6.561, 7.021], [2.725, 1.775, 6.913], [2.504, 6.864, 6.619], [7.392, 6.573, 8.466], [0.814, 2.081, 15.092], [2.466, 7.116, 10.882], [9.342, 0.223, 16.593], [6.426, 0.661, 8.594], [5.5, 0.379, 9.879], [0.286, 3.599, 10.777], [10.016, 9.482, 6.583], [9.395, 3.806, 5.519], [9.505, 2.971, 9.991], [6.881, 3.303, 10.14], [1.83, 8.644, 13.046], [0.58, 0.2, 6.4], [8.133, 2.603, 14.011], [1.262, 1.297, 7.403], [8.175, 3.65, 7.832], [7.003, 2.709, 5.592], [8.675, 0.852, 17.977], [8.615, 5.939, 13.658], [0.353, 3.848, 6.243], [1.536, 0.612, 8.831], [5.041, 6.431, 7.31], [7.03, 2.549, 16.31], [3.737, 4.37, 6.473], [4.325, 5.85, 15.287], [5.783, 1.675, 5.902], [3.136, 2.977, 5.908], [9.978, 4.154, 12.117], [4.432, 2.27, 5.174], [7.299, 0.806, 12.128], [7.929, 3.869, 6.245], [2.668, 5.551, 10.256], [1.217, 7.869, 11.71], [6.676, 9.743, 7.859], [6.801, 7.912, 6.116], [5.627, 1.62, 7.536], [6.175, 0.134, 5.46], [3.246, 4.673, 14.996], [0.434, 5.36, 6.86], [0.163, 8.031, 6.166], [10.162, 8.473, 9.357], [8.778, 8.075, 10.047], [4.228, 7.188, 14.294], [4.652, 1.681, 12.548], [0.928, 6.899, 7.072], [2.892, 5.455, 8.65], [7.207, 5.324, 6.134], [7.382, 1.654, 15.054], [2.205, 1.287, 10.168], [1.044, 2.165, 11.095], [5.79, 5.335, 15.54], [10.306, 2.523, 18.493], [1.52, 0.147, 21.813], [10.264, 8.252, 23.823], [4.89, 7.032, 18.454], [1.633, 5.063, 16.135], [3.267, 1.563, 22.296], [0.932, 6.706, 15.276], [8.3, 0.316, 15.385], [6.769, 0.194, 23.767], [3.701, 9.832, 15.037], [10.265, 6.812, 22.299], [3.358, 6.597, 16.478], [5.927, 4.22, 18.629], [8.65, 5.21, 19.629], [5.016, 7.926, 22.009], [3.286, 4.234, 19.581], [1.772, 0.118, 19.738], [3.543, 9.707, 18.738], [5.017, 9.4, 23.398], [8.528, 5.398, 21.813], [3.266, 0.194, 23.769], [8.513, 7.924, 22.011], [3.228, 0.392, 16.913], [1.645, 1.109, 18.022], [8.493, 3.474, 18.484], [6.763, 8.252, 23.826], [5.016, 2.678, 22.006], [6.768, 5.443, 23.768], [5.017, 4.149, 23.396], [1.526, 5.074, 19.657], [8.852, 8.697, 19.227], [10.269, 5.443, 23.773], [3.267, 5.444, 23.771], [3.267, 8.254, 23.823], [8.528, 0.146, 21.813], [1.519, 5.396, 21.814], [10.269, 0.192, 23.771], [2.426, 7.997, 15.002], [10.382, 3.895, 20.028], [8.517, 2.675, 22.011], [2.347, 1.559, 15.391], [10.327, 1.109, 20.054], [10.326, 1.545, 16.321], [1.516, 7.925, 22.012], [8.239, 5.844, 11.011], [10.294, 7.806, 18.218], [3.265, 6.814, 22.298], [6.764, 6.814, 22.299], [1.517, 9.399, 23.398], [1.226, 8.722, 19.273], [6.771, 7.986, 15.984], [9.932, 9.262, 16.798], [5.021, 0.151, 21.812], [10.269, 3.002, 23.82], [8.517, 9.398, 23.398], [6.765, 3.004, 23.822], [1.52, 2.675, 22.009], [1.519, 4.148, 23.398], [8.217, 10.468, 19.776], [3.269, 3.003, 23.822], [6.916, 6.329, 20.1], [4.85, 5.447, 19.715], [6.766, 1.565, 22.297], [10.209, 6.482, 20.046], [6.486, 9.644, 19.314], [8.52, 4.148, 23.397], [3.001, 7.779, 18.328], [6.816, 1.557, 20.069], [6.535, 2.472, 18.192], [10.268, 1.562, 22.296], [5.018, 5.399, 21.812], [3.276, 1.265, 20.293], [4.939, 0.303, 19.728], [2.191, 8.946, 16.75], [5.223, 9.652, 12.757], [0.644, 3.67, 15.082], [4.884, 1.267, 17.738], [6.871, 7.856, 18.242], [1.096, 3.904, 17.798], [9.153, 1.838, 12.414], [3.831, 4.882, 11.088], [0.494, 1.301, 13.693], [6.078, 0.825, 14.495], [1.376, 6.394, 18.009], [2.786, 0.486, 13.337], [7.741, 6.088, 15.566], [4.676, 9.09, 10.727], [4.887, 3.041, 10.823], [8.689, 6.349, 17.79], [3.064, 6.716, 20.158], [5.479, 8.828, 14.671]]}, "structure_after_r2SCAN": {"cell_angstrom": [10.5, 10.5, 29.0], "elements": "O O O O O Si Si O Si Si Si Si O O O O O O Si O O O Si O Si Si O Si Si O O O O O O Si O O O O Si O O O O Si Si Si O O O Si Si Si O O O O O O O Si O O O Si O O Si Si O O Hf O O O Hf Hf O O O O Hf O O Hf O O Hf O Hf O O O Hf O O O O O Hf Hf O O O O O O O Hf O O O O O O O Hf Hf Hf Hf O O O O O Hf O O Hf Hf O O Hf Hf O O Hf Hf O Hf Hf O O Mg O O O O Tb O Tb O O O O Tb Tb Tb Tb O O Mg", "tags": "0001110111010010110000111011001110100011000101001010110000100111100011111221121121211121112222111222211222222112111211222111222222121121121112211111111111111111111", "positions_angstrom": [[0.65, 7.372, 8.628], [7.923, 1.244, 8.856], [8.606, 9.774, 5.843], [2.761, 0.014, 11.081], [0.536, 8.898, 10.669], [7.57, 6.98, 10.036], [7.054, 9.508, 6.286], [6.181, 7.563, 10.56], [8.099, 2.836, 9.202], [9.301, 5.641, 12.206], [3.577, 5.791, 7.218], [5.846, 0.486, 12.82], [9.646, 9.429, 8.151], [1.666, 3.479, 5.291], [0.076, 6.669, 12.05], [0.365, 2.667, 7.39], [1.223, 4.714, 10.3], [3.28, 2.336, 9.752], [6.63, 6.561, 7.021], [2.725, 1.775, 6.913], [2.504, 6.864, 6.619], [7.392, 6.573, 8.466], [0.719, 1.778, 15.044], [2.443, 7.058, 10.853], [9.256, -0.115, 16.545], [6.426, 0.661, 8.594], [5.49, 0.356, 9.863], [0.303, 3.529, 10.778], [10.016, 9.482, 6.583], [9.395, 3.806, 5.519], [9.562, 2.916, 9.93], [6.944, 3.268, 10.195], [1.814, 8.504, 13.034], [0.58, 0.2, 6.4], [8.154, 2.327, 14.025], [1.262, 1.297, 7.403], [8.175, 3.65, 7.832], [7.003, 2.709, 5.592], [8.598, 0.506, 17.932], [8.552, 5.816, 13.583], [0.353, 3.848, 6.243], [1.536, 0.612, 8.831], [5.041, 6.431, 7.31], [6.975, 2.214, 16.294], [3.737, 4.37, 6.473], [4.254, 5.555, 15.239], [5.783, 1.675, 5.902], [3.136, 2.977, 5.908], [9.957, 4.069, 12.093], [4.432, 2.27, 5.174], [7.252, 0.62, 12.08], [7.929, 3.869, 6.245], [2.67, 5.492, 10.258], [1.191, 7.783, 11.684], [6.676, 9.743, 7.859], [6.801, 7.912, 6.116], [5.627, 1.62, 7.536], [6.175, 0.134, 5.46], [3.183, 4.364, 14.967], [0.434, 5.36, 6.86], [0.163, 8.031, 6.166], [10.147, 8.46, 9.355], [8.758, 8.081, 10.048], [4.16, 6.896, 14.248], [4.628, 1.543, 12.545], [0.928, 6.899, 7.072], [2.892, 5.455, 8.65], [7.207, 5.324, 6.134], [7.357, 1.359, 15.022], [2.223, 1.248, 10.177], [1.068, 2.106, 11.107], [5.721, 5.033, 15.482], [10.208, 2.183, 18.454], [1.384, -0.241, 21.774], [10.128, 7.864, 23.784], [4.765, 6.71, 18.444], [1.559, 4.762, 16.08], [3.131, 1.176, 22.258], [0.902, 6.389, 15.169], [8.218, -0.02, 15.334], [6.633, -0.194, 23.729], [3.678, 9.551, 15.047], [10.129, 6.424, 22.261], [3.285, 6.302, 16.431], [5.787, 3.876, 18.58], [8.526, 4.848, 19.593], [4.88, 7.539, 21.97], [3.159, 3.899, 19.502], [1.634, -0.23, 19.705], [3.419, 9.375, 18.695], [4.881, 9.012, 23.359], [8.392, 5.011, 21.775], [3.13, -0.193, 23.73], [8.377, 7.537, 21.973], [3.116, 0.07, 16.89], [1.498, 0.777, 18.004], [8.369, 3.118, 18.48], [6.627, 7.865, 23.787], [4.88, 2.29, 21.967], [6.632, 5.055, 23.73], [4.881, 3.762, 23.358], [1.406, 4.737, 19.598], [8.737, 8.365, 19.218], [10.133, 5.056, 23.734], [3.131, 5.057, 23.732], [3.131, 7.867, 23.785], [8.392, -0.241, 21.775], [1.383, 5.009, 21.775], [10.133, -0.195, 23.732], [2.363, 7.716, 14.952], [10.28, 3.54, 19.987], [8.381, 2.288, 21.972], [2.243, 1.254, 15.38], [10.194, 0.761, 20.029], [10.231, 1.208, 16.254], [1.38, 7.537, 21.974], [8.275, 5.79, 10.934], [10.166, 7.46, 18.207], [3.129, 6.427, 22.259], [6.628, 6.426, 22.261], [1.381, 9.012, 23.36], [1.117, 8.368, 19.232], [6.67, 7.692, 15.931], [9.822, 8.914, 16.773], [4.885, -0.237, 21.774], [10.133, 2.615, 23.782], [8.381, 9.011, 23.36], [6.629, 2.616, 23.783], [1.384, 2.288, 21.97], [1.383, 3.761, 23.359], [8.105, 10.141, 19.731], [3.133, 2.615, 23.784], [6.791, 5.96, 20.059], [4.723, 5.104, 19.672], [6.63, 1.178, 22.259], [10.088, 6.126, 20.004], [6.37, 9.327, 19.249], [8.384, 3.761, 23.359], [2.882, 7.449, 18.288], [6.682, 1.212, 20.031], [6.415, 2.136, 18.155], [10.132, 1.174, 22.258], [4.882, 5.012, 21.773], [3.143, 0.906, 20.252], [4.82, -0.025, 19.684], [2.083, 8.634, 16.697], [5.103, 9.505, 12.688], [0.556, 3.367, 15.042], [4.763, 0.945, 17.702], [6.752, 7.521, 18.198], [0.97, 3.591, 17.742], [9.134, 1.661, 12.336], [3.842, 4.846, 11.091], [0.432, 1.031, 13.623], [6.035, 0.587, 14.442], [1.262, 6.072, 17.935], [2.792, 0.25, 13.323], [7.681, 5.816, 15.513], [4.63, 9.011, 10.614], [4.922, 2.995, 10.894], [8.583, 6.009, 17.755], [2.921, 6.36, 20.114], [5.418, 8.566, 14.611]]}, "notes_on_the_results": {"known_limit": "Where our DFT code holds a lanthanide's 4f shell in the core, it uses pslibrary's PAW files with an added f projector. That projector was set by agreement with VASP, so a repeat in VASP isn't wholly independent. "}, "run_times": ["melt and quench of 2 cells with the learned potential PET-MAD, 64 runs (163 atoms): 2,876 to 5,284 s each on 4 vCPUs (AMD EPYC, Intel Xeon).", "r²SCAN relaxation in our DFT code, 128 runs (163 atoms): 132 to 1,214 s each on 16 vCPUs (AMD EPYC, Intel Xeon).", "HSE06 single point in our DFT code, 4 runs (163 atoms): 536 to 1,090 s each on 16 vCPUs (AMD EPYC, Intel Xeon)."]}